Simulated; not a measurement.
{"formula": "Sb2S3", "space_group": "Pnma", "property": "relaxed structure and ground state", "method": {"name": "PBEsol", "program": "VASP 6.6.1", "in_general": "The crystal is relaxed with density functional theory in VASP, a plane-wave PAW code, using PBEsol, a GGA functional, with spin. DFT starts from a learned potential's guess (PET-MAD or PET-OMat) where that lies near the starting structure, and from the starting structure too where the guess goes far. A few collinear magnetic orders are tried wherever a moment survives, and the relaxation keeps the starting symmetry unless such an order lowers it. All this is at 0 K, for perfectly ordered crystals, without zero-point energy, spin–orbit coupling, a Hubbard U or long-range dispersion forces. VASP gives the energies, forces and stresses, and our own optimiser moves the atoms and the cell, with the stress corrected for the finite cutoff."}, "structure": {"cell": {"a": 11.305, "b": 3.833, "c": 10.928}, "sites": [["Sb", "4c", 0.025, 0.25, 0.1739], ["Sb", "4c", 0.3477, 0.25, 0.9674], ["S", "4c", 0.0484, 0.25, 0.6266], ["S", "4c", 0.2094, 0.25, 0.3087], ["S", "4c", 0.3744, 0.25, 0.5579]], "relaxed_in": "PBEsol", "starting_structure": "a measured one from the Crystallography Open Database", "before_relaxation": {"space_group": "Pnma", "cell": {"a": 11.314, "b": 3.837, "c": 11.234}, "sites": [["Sb", "4c", 0.0294, 0.25, 0.174], ["Sb", "4c", 0.3506, 0.25, 0.964], ["S", "4c", 0.0498, 0.25, 0.623], ["S", "4c", 0.2078, 0.25, 0.3081], ["S", "4c", 0.3751, 0.25, 0.5612]]}}, "values": {"volume_Å3_per_atom": 23.67, "density_g_per_cm3": 4.77, "formation_energy_eV_per_atom": -0.287, "band_gap_eV": 1.18, "least_direct_gap_eV": 1.2, "magnetic_order": "none"}, "measured": ["Measured at 293 K: a = 11.314 Å, b = 3.837 Å and c = 11.234 Å (Kyono et al., Physics and Chemistry of Minerals, 2002; COD 9007051). The relaxed volume is 2.9% smaller. In the measured cell, the relaxed fractional coordinates put every atom within 0.05 Å of its measured place."], "notes_on_the_results": {"notes": ["Relaxed Sb₂S₃: space group Pnma, 20 atoms in the primitive cell, 23.67 Å³ per atom, 4.77 g/cm³", "Neighbours: Sb1 has 6 S (3 at 2.55 to 2.56 and 3 at 3.02 to 3.05 Å) [1 more S at 3.57 Å]. Sb2 has 7 S (5 at 2.49 to 2.84 and 2 at 3.31 Å). S1 has 5 Sb (1 at 2.49, 2 at 2.84 and 2 at 3.02 Å). S2 has 3 Sb (1 at 2.55 and 2 at 2.66 Å). S3 has 5 Sb (2 at 2.56, 1 at 3.05 and 2 at 3.31 Å, the nearest two 97° apart). The shortest Sb–Sb distance is 3.83 Å.", "The strongest bonds, judged by their lengths, form chains, and the shortest contact between those is Sb–S at 3.05 Å.", "Formation energy: −0.287 eV per atom, from rhombohedral Sb (space group R-3m) and orthorhombic S₈ (space group Fddd).", "Magnetism: no moments survive from a start with parallel spins.", "Band gap (PBEsol): 1.18 eV, indirect, from a point near k = (0, 0, 0.15) to a point near k = (0, 0, 0.33). At their nearest, the two edges' k-points lie 0.10 Å⁻¹ apart. The least direct gap is 1.20 eV, at a point near k = (0, 0, 0.2). Here k is in the reciprocal axes of the conventional cell."]}, "run_times": {"this_calculation": ["VASP, PBEsol single point (20 atoms, 12 k-points, spin-polarised, light settings): 97 s on 32 vCPUs (Intel Xeon).", "The learned potential PET-OMat, finite-difference Hessian to precondition DFT's relaxation, 2 runs (20 atoms): 8 to 10 s each on 4 vCPUs (AMD EPYC).", "VASP, PBEsol relaxation, 2 runs (20 atoms): 2.8 min (40 k-points, 3 steps) and 7.0 min (12 k-points, 9 steps) on 32 vCPUs (AMD EPYC).", "VASP, PBEsol single point with band energies (20 atoms, 20 k-points, bands at 136 k-points): 10 min on 32 vCPUs (AMD EPYC).", "Together these used 12 vCPU-hours."]}}